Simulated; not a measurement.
{"formula": "LiPdGaF6", "space_group": "P-31c", "property": "electronic permittivity and Born charges", "method": {"name": "HSE06 perturbation theory, with the ions held, on the structure from r²SCAN, in its magnetic order", "program": "dft", "known_error": "In our tests of HSE06 on 15 magnetic insulators, beside four in which it gave no value or didn't finish, the electronic permittivity was typically 6% from the measured one, and no crystal's mean error was much over 10%, except in two compounds of Eu, whose values were 20 and 51% too high, but no tested crystal had a moment on a 4d or 5d metal."}, "notes": ["The indices and the reflectance, at normal incidence, hold well below the gap and above the vibrations, and the polarisability is by Clausius and Mossotti's relation. A single permittivity is a mean over directions, and the single index and the reflectance follow from the mean electronic permittivity. The principal indices are listed lowest first, and the birefringence is their spread.", "Tensors have x along a and y in the plane of a and b, and a Born tensor is that of the atom at its site's listed position, with a row for each direction of the field.", "The structure's stability wasn't tested in HSE06.", "The remaining notes are on the crystal's structure and ground state.", "r²SCAN can choose the wrong magnetic order, or give one to a crystal that really has none."], "caution": "The crystal's structure or ground state is in some doubt; see the notes after the results.", "values": {"electronic_permittivity": 2.46, "refractive_index": 1.57, "principal_refractive_indices": [1.567, 1.567, 1.575], "birefringence": 0.009, "reflectance_below_the_gap": 0.049, "electronic_polarisability_Å3_per_formula_unit": 8.0, "electronic_permittivity_tensor": [[2.46, 0, 0], [0, 2.46, 0], [0, 0, 2.48]], "born_charges_e": [{"site": "Li", "mean": 1.12, "tensor": [[1.16, 0, 0], [0, 1.16, 0], [0, 0, 1.04]]}, {"site": "Pd", "mean": 2.42, "tensor": [[2.39, -0.12, 0], [0.12, 2.39, 0], [0, 0, 2.48]]}, {"site": "Ga", "mean": 3.25, "tensor": [[3.22, 0, 0], [0, 3.22, 0], [0, 0, 3.3]]}, {"site": "F", "mean": -1.13, "tensor": [[-0.89, 0.07, 0.12], [-0.01, -1.37, -0.55], [0.06, -0.54, -1.14]]}]}, "structure": {"cell": {"a": 5.056, "c": 9.228}, "sites": [["Li", "2c", "1/3", "2/3", 0.25], ["Pd", "2b", 0, 0, 0], ["Ga", "2d", "2/3", "1/3", 0.25], ["F", "12i", 0.0149, 0.3622, 0.6364]], "relaxed_in": "r²SCAN", "starting_structure": "a calculated one from the Materials Project"}, "ground_state": {"method": "r²SCAN", "program": "dft", "energy_above_hull_meV_per_atom": 0, "magnetic_order": "antiferromagnetic"}, "notes_on_the_results": {"notes": ["The remaining notes are on the crystal's structure and ground state.", "Without a U, the gap in r²SCAN of a compound with moments on an open d shell can be several times too narrow."]}, "run_times": {"this_property": ["HSE06 single point (18 atoms, 32 k-points, spin-polarised): 25 s on 16 vCPUs (AMD EPYC).", "HSE06 DFPT permittivity and Born charges with their ground state (18 atoms, 32 k-points, further k-points of its own for the field's response, spin-polarised): 5.1 min on 32 vCPUs (Intel Xeon).", "Together these used 2.8 vCPU-hours."]}}